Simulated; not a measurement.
{"formula": "Ba2AcPuO6", "space_group": "P2_1/c", "property": "magnetic ordering temperature, exchange couplings and magnons", "method": {"name": "r²SCAN+U (U = 1 eV on Pu) fit to collinear orders' energies, with a classical Monte Carlo", "program": "The DFT code and UppASD 6.0.2", "known_error": "Our tests had too few crystals with such spins to give its error."}, "notes": ["The couplings are from the energies of collinear orders, with the relaxed crystal held. 17 runs were made, in cells of up to 40 atoms. The k-meshes have 16 to 36 points.", "The Curie–Weiss temperature is much rougher than an ordering temperature, and can have the wrong sign where couplings compete.", "With the same couplings, quantum spins S would have mean-field and Curie–Weiss temperatures (S + 1)/S times as large as these classical ones.", "With a U the couplings and magnons may still be too strong. Classical spins order too low, which can hide that in the temperature.", "The remaining notes are on the crystal's structure and ground state.", "r²SCAN+U can choose the wrong magnetic order, or give one to a crystal that really has none."], "caution": "The crystal's structure or ground state is in some doubt; see the notes after the results.", "values": {"neel_temperature_K": null}, "structure": {"cell": {"a": 6.321, "b": 6.372, "c": 10.922, "beta": 124.94}, "sites": [["Ba", "4e", 0.2597, 0.0325, 0.7498], ["Ac", "2a", 0, 0, 0], ["Pu", "2d", 0.5, 0, 0.5], ["O", "4e", 0.1767, 0.0313, 0.2696], ["O", "4e", 0.279, 0.6955, 0.0474], ["O", "4e", 0.3614, 0.2295, 0.0539]], "relaxed_in": "r²SCAN+U (U = 1 eV on Pu)", "starting_structure": "a calculated one from the Alexandria database"}, "ground_state": {"method": "r²SCAN+U", "program": "dft", "energy_above_hull_meV_per_atom": 0, "magnetic_order": "antiferromagnetic"}, "notes_on_the_results": {"notes": ["Because of the f moments of Pu, none of the figures below is given as a value.", "They are fitted to E = −Σ J e·e over pairs of unit vectors, so a positive J favours parallel spins. There are 6 couplings, out to 9.0 Å, which take in those of longer bonds. The fit has no separate term for one bond within that reach, at 8.98 Å, so its coupling is either missing or taken in by others. The fit misses the energies by 0.00 meV per spin, where those energies span 1.6 meV per spin. The spins are Pu 3.0 μB, by the orders' net moments. Spin–orbit coupling is left out, and the functional describes the f moments of Pu badly, so what follows may be far from the truth.", "The chief couplings in meV, each with the first atom's number of such neighbours and how their spins lie: Pu–Pu +0.02 (4 at 6.32 Å, parallel), +0.01 (2 at 6.32 Å, opposed), 0.00 (4 at 6.36 Å, opposed), +0.03 (2 at 6.37 Å, parallel), −0.22 (2 at 8.95 Å, opposed), −0.51 (2 at 8.98 Å, opposed).", "All of one atom's couplings add up to: Pu +1.56 meV. In such a sum each counts as positive where it favours this order. In the model, parallel spins lie 1.4 meV per spin above this order, with the structure held.", "In the model this order is stable against every small turn, so no spiral, canting or other order lies lower.", "In a classical Monte Carlo (UppASD) it orders at 3.8 K, against 6.0 K in mean field. The order's stiffness depends on distant couplings, which stand in for all longer ones, so the Monte Carlo's figure is rough. The Curie–Weiss temperature is −5.0 K for these classical spins.", "Magnons, by UppASD's linear spin-wave theory without anisotropy: their band is 1.1 meV wide, and long waves travel at 0.81 km/s. But the long waves depend too much on distant couplings for that to be given as a value.", "The remaining notes are on the crystal's structure and ground state.", "The ground state's moments on plutonium are the spins alone, without the orbital moments that spin–orbit coupling brings. The real moments on plutonium, and their order, may be quite different, or they may vanish."]}, "run_times": {"this_property": ["r²SCAN+U single point, 17 runs (spin-polarised): from 18 s (20 atoms, 36 k-points) to 3.6 min (40 atoms, 18 k-points) on 16 vCPUs, summing to 24 min.", "UppASD, classical Heisenberg Monte Carlo temperature scan with the model's ground state and spin waves (4 spins and 32 couplings per cell, supercells of some thousands of spins): 27 s on 16 vCPUs (AMD EPYC).", "Together these used 6.5 vCPU-hours."]}}